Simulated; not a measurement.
{"formula": "ScS", "space_group": "P6_3/mmc", "property": "Bader charges", "method": {"name": "r²SCAN, with Bader's analysis of the density", "program": "our DFT code", "known_error": "In our tests on over 100 crystals, our DFT code's and VASP's mean charges of an element differed by 0.01 e in the median, and by about 0.3 e at most, in perchlorates, where our DFT code's match a calculation with all the electrons."}, "notes": ["Sites are numbered by element in the order of the structure's list, and are given only where an element's atoms differ by 0.05 e or more.", "A Bader charge is not an oxidation state: in a salt it's usually smaller, and in an alloy it also counts how the atoms share the space.", "Our own script averages the atoms' charges, and gives any maximum of the density on a bond between two like atoms of a non-metal or metalloid to those atoms.", "Electrons between the atoms, as in an electride, count as an atom's unless the density has a maximum there."], "structure": {"cell": {"a": 3.641, "c": 12.365}, "sites": [["Sc", "4f", "1/3", "2/3", 0.6165], ["S", "2a", 0, 0, 0], ["S", "2c", "1/3", "2/3", 0.25]], "relaxed_in": "r²SCAN", "starting_structure": "a calculated one from the Open Quantum Materials Database"}, "values": {"mean_charges_e": {"Sc": 1.61, "S": -1.61}, "charges_of_unlike_sites_e": {"S1": -1.71, "S2": -1.52}, "mean_basin_volumes_Å3": {"Sc": 10.7, "S": 24.8}}, "ground_state": {"method": "r²SCAN", "program": "our DFT code", "energy_above_hull_meV_per_atom": 0, "magnetic_order": "none"}, "run_times": {"this_property": ["Our DFT code, r²SCAN single point with Bader charges (8 atoms, 784 k-points): 11 s on 4 vCPUs (AMD EPYC)."]}}